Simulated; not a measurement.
{"formula": "Ag2ZnGeS4", "space_group": "Pmn2_1", "property": "large polarons", "method": {"name": "r²SCAN, by Fröhlich's model and Feynman's solution of it, from the band masses, the Born charges and the vibrations at Γ", "program": "dft", "known_error": "In our tests on six simple semiconductors and halides, the electrons' coupling lay within 20% of the value that follows from measurements in five (listed by Devreese, arXiv:cond-mat/0004497) and was half of it in CuCl (whose measured phonon we took from memory), and holes, edges of d or f bands and compounds of Pb, Bi or Po weren't tested."}, "notes": ["Masses are in electron masses, at the polar phonons' energy from each band edge, and α is the Fröhlich coupling. The model leaves out short-range forces, which can trap a carrier whatever its α.", "The remaining notes are on the crystal's structure and ground state.", "r²SCAN puts Cu's and Ag's filled d levels too high, so such a compound's gap is typically 0.6 to 1.1 eV too narrow, and can close."], "caution": "Some of these results are doubtful; see the notes after them.", "values": {"electron_frohlich_coupling": 0.414, "electron_polaron_binding_meV": 14, "electron_polaron_mass_m_e": 0.21, "hole_frohlich_coupling": 0.931, "hole_polaron_binding_meV": 32, "hole_polaron_mass_m_e": 1.0, "mean_longitudinal_polar_phonon_meV": 34}, "structure": {"cell": {"a": 7.454, "b": 7.086, "c": 6.503}, "sites": [["Ag", "4b", 0.242, 0.1668, 0], ["Zn", "2a", 0, 0.3572, 0.4791], ["Ge", "2a", 0, 0.6607, 0.9846], ["S", "2a", 0, 0.3774, 0.8408], ["S", "2a", 0, 0.6516, 0.3269], ["S", "4b", 0.2446, 0.823, 0.8866]], "relaxed_in": "r²SCAN", "starting_structure": "a calculated one from the Alexandria database"}, "ground_state": {"method": "r²SCAN", "program": "dft", "energy_above_hull_meV_per_atom": 13, "magnetic_order": "none"}, "notes_on_the_results": {"notes": ["ε∞ is 6.32 and ε₀ is 8.95, and 1/ε∞ − 1/ε₀, as a mean over directions, is 0.0466. The longitudinal polar modes that screen most lie between 20 and 50 meV.", "Electrons, at Γ: the conductivity mass is 0.20, and α uses ⟨√m⟩² = 0.19. Summed over the polar modes, α is 0.41, and with a mean phonon of 34 meV the length √(ħ/2mω) is 24.1 Å. The polaron is bound by 14.3 meV, and its mass is 0.21.", "Holes, at Γ: the conductivity mass is 0.79, and α uses ⟨√m⟩² = 1.1. Summed over the polar modes, α is 0.93, and with a mean phonon of 34 meV the length √(ħ/2mω) is 10.2 Å. The polaron is bound by 32.4 meV, and its mass is 1.0. With the band's anisotropy, the coupling adds to the polaron's mass, to first order, as α = 1.46 would in a round band. By direction and band, the masses run from about 0.22 to 3.3 or more, so one mass stands for them only roughly.", "Each band within 0.12 eV of an edge is calculated out to 0.4 Å⁻¹ from it, and interpolated smoothly between the calculated directions. The conductivity mass is from the carriers' mean squared speed in those bands, by Boltzmann's weights. Their kT is set to two fifths of the phonons' energy, so that a parabolic band's current would be carried at that energy.", "For the coupling and the range of masses, a band is taken as a parabola in each direction, which understates α and the polaron's mass where it flattens further out. Where it doesn't reach the phonons' energy, the parabola is fitted where it comes nearest to that, and is rough. In the coupling, a split-off band counts by its Boltzmann factor at 300 K, or is left out if it's over 0.04 eV away and flat in some direction. A polaron's mass is the conductivity mass times the factor that Feynman's whole solution gives for the ellipsoid that best fits its band.", "With so narrow a calculated gap, ε∞ and a light band's mass can be far off, and the polarons' values with them.", "The remaining notes are on the crystal's structure and ground state.", "The crystal lies 13 meV per atom above another structure of this formula, one from the Materials Project in space group I-4."]}, "run_times": {"this_property": ["r²SCAN DFPT Γ-point phonons, permittivity and Born charges with their ground state (16 atoms, 72 k-points, 294-point k-mesh for the density and further k-points of its own for the field's response): 3.1 min on 16 vCPUs (AMD EPYC).", "r²SCAN single point with band energies (16 atoms, 36 k-points, bands at 56 k-points): 17 s on 16 vCPUs (AMD EPYC).", "Together these used 54 vCPU-minutes."]}}